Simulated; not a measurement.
{"formula": "LiSr2NH2", "space_group": "Pnma", "property": "Seebeck coefficient against doping and temperature", "of": {"carriers": "holes"}, "method": {"name": "Boltzmann equation at a constant relaxation time, on HSE06's bands with spin–orbit coupling, as our own script fitted them to its levels and r²SCAN's", "program": "The DFT code and BoltzTraP2 26.3.1", "known_error": "In our only tests with gaps over 1 eV in r²SCAN, on three oxides and TiCoSb, whose gaps reach 2.2 eV, it fell short of all 14 measured coefficients, typically by a third. Our checks add no k-points between the lines that a note describes, so a value can occasionally be off by several times what they show, above all where many bands cross near an edge, as in a supercell."}, "notes": ["Each mass is that of one parabolic band with as many holes and the same conductivity or Seebeck coefficient.", "While one sign of carrier conducts, the coefficient depends on how the relaxation time changes with energy, and not on its length. The second set of values has scattering in proportion to the density of states, which in doped crystals missed measurements by more, nearly always falling short, and sometimes had the wrong sign.", "Doping only moves the Fermi level in the static crystal's bands, which is crude at 10²¹ per cm³. Phonon drag and polarons are left out, and whether the crystal can be so doped or so heated isn't calculated.", "The remaining notes are on the crystal's structure and ground state.", "The gap in r²SCAN is typically 20 to 30% too narrow, by our tests."], "caution": "Some of these results are doubtful; see the notes after them.", "structure": {"cell": {"a": 7.23, "b": 3.797, "c": 14.646}, "sites": [["Li", "4c", 0.1199, 0.25, 0.2264], ["Sr", "4c", 0.1181, 0.25, 0.916], ["Sr", "4c", 0.1403, 0.25, 0.6043], ["N", "4c", 0.1278, 0.25, 0.0951], ["H", "4c", 0.1149, 0.25, 0.4308], ["H", "4c", 0.3575, 0.25, 0.7722]], "relaxed_in": "r²SCAN", "starting_structure": "a calculated one from the Materials Project"}, "values": {"net_doping_per_cm3": [1e+18, 1e+19, 1e+20, 1e+21], "seebeck_coefficient_microvolt_per_K": {"300 K": [799, 601, 403, 208], "600 K": [848, 650, 451, 252], "900 K": [870, 672, 473, 274]}, "seebeck_coefficient_with_scattering_by_density_of_states_microvolt_per_K": {"300 K": [755, 557, 358, 158], "600 K": [820, 622, 423, 226], "900 K": [858, 660, 461, 263]}, "seebeck_coefficient_by_axis_microvolt_per_K": {"a": {"300 K": [856, 658, 459, 258], "600 K": [875, 676, 478, 276], "900 K": [891, 692, 494, 294]}, "b": {"300 K": [790, 592, 394, 199], "600 K": [840, 642, 444, 244], "900 K": [861, 662, 464, 264]}, "c": {"300 K": [845, 646, 448, null], "600 K": [null, null, null, null], "900 K": [null, null, null, null]}}, "conductivity_over_relaxation_time_1e18_per_ohm_m_s": {"300 K": [0.0052, 0.052, 0.51, 5.0], "600 K": [0.0035, 0.035, 0.35, 3.4], "900 K": [0.0025, 0.025, 0.25, 2.4]}, "conductivity_over_relaxation_time_by_axis_1e18_per_ohm_m_s": {"a": {"300 K": [0.0018, 0.018, 0.18, 2.0], "600 K": [0.0017, 0.017, 0.17, 1.7], "900 K": [0.0014, 0.014, 0.14, 1.3]}, "b": {"300 K": [0.013, 0.13, 1.3, 13], "600 K": [0.0086, 0.086, 0.85, 8.1], "900 K": [0.0059, 0.059, 0.59, 5.7]}, "c": {"300 K": [0.00029, 0.0029, 0.029, null], "600 K": [null, null, null, null], "900 K": [null, null, null, null]}}, "fermi_level_below_the_valence_band_top_eV": {"300 K": [-0.19, -0.13, -0.07, 0.0], "600 K": [-0.43, -0.31, -0.19, -0.06], "900 K": [-0.68, -0.5, -0.32, -0.14]}, "conductivity_mass_in_electron_masses": {"300 K": [5.5, 5.5, 5.5, 5.7], "600 K": [8.0, 8.0, 8.0, 8.4], "900 K": [11, 11, 11, 12]}, "seebeck_mass_in_electron_masses": {"300 K": [11, 11, 11, 10], "600 K": [7.8, 7.8, 7.8, 7.4], "900 K": [6.2, 6.2, 6.1, 5.9]}, "highest_power_factor_over_relaxation_time_1e10_W_per_m_K2_s": {"300 K": 21, "600 K": 21, "900 K": 18}, "doping_at_that_power_factor_per_cm3": {"300 K": 1e+21, "600 K": 1e+21, "900 K": 1e+21}, "seebeck_coefficient_at_that_power_factor_microvolt_per_K": {"300 K": 208, "600 K": 252, "900 K": 274}, "gap_of_these_bands_eV": 2.37}, "ground_state": {"method": "r²SCAN", "program": "dft", "energy_above_hull_meV_per_atom": 46, "magnetic_order": "none"}, "notes_on_the_results": {"notes": ["The holes are so heavy that they may hop rather than move in bands, which the calculation assumes.", "The bands are r²SCAN's, corrected by a fit to HSE06's own levels at 38 k-points. Near the edges the fit misses a point that is left out of it by about 5 meV, on average.", "The bands have a gap of 2.37 eV, against a gap of 1.80 eV in r²SCAN with spin–orbit coupling.", "The sums count the calculated bands' states within 1.2 eV of the band edges, with BoltzTraP2's limit on the Fermi function's argument (fd._FD_XMAX) set to 60. For the second set, our script finds the mean squared velocity at each energy in bins of 0.005 meV, on up to eight randomly shifted k-meshes.", "BoltzTraP2 interpolated the bands from 459 k-points that symmetry leaves distinct, and misses further points near the edges by about 2 meV. The crystal's lattice planes lie up to 14.6 Å apart, so each k-point near a band edge was put on a line of 16 across the zone, at right angles to those planes. As a check, the sums were repeated with lines of half as many, and with a Fourier series that is smoother from one line to the next, each time with other random shifts. That changes the given tables of Seebeck coefficients and conductivities by 5% or less, with a coefficient's size taken as at least 86 μV/K and at most 500. Any that it changes by over 5%, or doesn't give, is null, as is an axis's coefficient wherever its conductivity is. So is any mass or power factor that rests on one, or itself changes by over 10%, or whose best doping isn't settled.", "The values without an axis are for grains of all orientations side by side. It can conduct under 5% as well along c as it does at best, so the coefficient there is of little use.", "The highest power factor is sought among the dopings of 10¹⁷ to 10²¹ per cm³ that give the coefficient the carriers' own sign, and leave the Fermi level within 0.5 eV of the gap. At 300, 600 and 900 K it is still rising at one of those limits."]}, "run_times": {"this_property": ["r²SCAN+SOC single point with band energies, 6 runs (24 atoms, 24 k-points): from 8 s (bands at 8 k-points) to 37 s (bands at 114 k-points) on 16 vCPUs (AMD EPYC), summing to 89 s.", "Gaussian-process model of a hybrid's correction to the bands, 3 runs: 1 to 2 s each on 4 vCPUs (AMD EPYC), summing to 4 s.", "HSE06+SOC single point with band energies, 3 runs (24 atoms, 18 k-points, light settings): from 77 s to 3.0 min (both of those: bands at 9 k-points) on 32 vCPUs (Intel Xeon), summing to 5.6 min.", "r²SCAN+SOC single point with band energies, 4 runs (24 atoms, 24 k-points): from 49 s to 2.1 min (both of those: bands at 90 k-points) on 16 vCPUs (Intel Xeon), summing to 6.0 min.", "BoltzTraP2, band interpolation and Boltzmann transport, 3 runs (24 atoms, 16 bands): from 34 s (252 irreducible k-points) to 49 s (459 irreducible k-points) on 4 vCPUs (AMD EPYC), summing to 2.2 min.", "Together these used 5.1 vCPU-hours."]}}